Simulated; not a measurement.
{"formula": "RbK2UTe4", "space_group": "P2/m", "property": "band gap", "method": {"name": "HSE06, without phonons or spin–orbit coupling", "program": "dft", "known_error": "We have no test on such magnets, and in our tests on four magnetic dioxides of actinides HSE06 missed the measured gap by 0.3 eV on average."}, "notes": ["Whether the gap is direct is judged in the zone of the magnetic cell, which is twice as large as the crystal's primitive cell and folds its bands.", "Spin–orbit coupling, which is left out, splits a partly filled f shell, and may change this gap markedly.", "The remaining notes are on the crystal's structure and ground state.", "A partly filled 5f shell has several states in r²SCAN, and a calculation can end in one that is up to 0.1 eV per atom above the lowest, with another gap and another ranking of the magnetic orders.", "The ground state's moments on uranium are the spins alone, without the orbital moments that spin–orbit coupling brings. The real moments on uranium, and their order, may be quite different, or they may vanish.", "r²SCAN+rVV10 can choose the wrong magnetic order, or give one to a crystal that really has none."], "structure": {"cell": {"a": 8.341, "b": 4.654, "c": 8.612, "beta": 108.21}, "sites": [["Rb", "1a", 0, 0, 0], ["K", "1e", 0.5, 0.5, 0], ["K", "1g", 0.5, 0, 0.5], ["U", "1f", 0, 0.5, 0.5], ["Te", "2m", 0.2086, 0, 0.7026], ["Te", "2n", 0.219, 0.5, 0.2936]], "relaxed_in": "r²SCAN+rVV10", "starting_structure": "a calculated one from the Alexandria database"}, "values": {"band_gap_eV": 0.91, "gap_type": "indirect, but nearly direct", "least_direct_gap_eV": 0.94, "band_gap_with_spin_orbit_eV": null}, "ground_state": {"method": "r²SCAN+rVV10", "program": "dft", "energy_above_hull_meV_per_atom": 82, "band_gap_eV": 0.3, "band_gap_with_spin_orbit_eV": 0.25, "magnetic_order": "antiferromagnetic"}, "notes_on_the_results": {"notes": ["HSE06 with spin–orbit coupling isn't set up here for magnets. The change that the coupling makes in r²SCAN+rVV10 would leave a gap of 0.86 eV, but what it does to this partly filled shell there needn't hold in HSE06."]}, "run_times": {"this_property": ["HSE06 single point with band energies, 2 runs (16 atoms, 20 k-points, bands at 8 k-points, spin-polarised): 18 to 21 min each on 32 vCPUs (Intel Xeon).", "PBEsol+U single point, 2 runs (16 atoms, 6 k-points, spin-polarised): 33 to 67 s each on 4 vCPUs (Intel Xeon).", "PBEsol+U search for the lowest filling of the orbitals (16 atoms, 6 k-points, spin-polarised, light settings): 2.8 min on 4 vCPUs (Intel Xeon).", "Together these used 21 vCPU-hours."]}}